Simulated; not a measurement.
{"formula": "BN", "space_group": "P6_3/mmc", "property": "pair of antisites", "of": {"defect": "B and N on each other's sites", "charge": 0}, "method": {"name": "r²SCAN+rVV10 supercell, relaxed in a fixed cell", "program": "dft", "known_error": "It wasn't checked against measurement; in seven tests a larger cell changed it by up to 0.34 eV, and may change it by more where the two atoms aren't neighbours or leave their sites."}, "notes": ["Two nearby atoms of unlike elements, from among B and N, were exchanged in a supercell of 128 atoms that repeats every 10.0 Å, and all atoms were relaxed in the fixed cell.", "Only the neutral defect was calculated, though in a crystal with a gap a charged one may cost less.", "The remaining notes are on the crystal's structure and ground state.", "The gap in r²SCAN+rVV10 is typically 20 to 30% too narrow, by our tests."], "caution": "Some of these results are doubtful; see the notes after them.", "structure": {"cell": {"a": 2.501, "c": 6.525}, "sites": [["B", "2c", "1/3", "2/3", 0.25], ["N", "2d", "1/3", "2/3", 0.75]], "relaxed_in": "r²SCAN+rVV10", "starting_structure": "a measured one from the Crystallography Open Database"}, "values": {"energy_to_exchange_two_nearby_atoms_eV": 8.18}, "ground_state": {"method": "r²SCAN+rVV10", "program": "dft", "energy_above_hull_meV_per_atom": 0, "magnetic_order": "none"}, "notes_on_the_results": {"notes": ["The pair is B–N (1.44 Å), whose exchange takes 8.18 eV.", "The mean distance to the atoms that were nearest to each site goes from 1.44 to 1.40 Å with N on B's site and from 1.44 to 1.51 Å with B on N's site.", "The crystal's gap in r²SCAN+rVV10 is 4.72 eV, and the swap leaves 4.0 electrons in it, about 0.7 eV above the valence band, and 2.0 empty states in it, about 3.8 eV above the valence band.", "A learned potential (PET-OMat) gave DFT its first guess, and found no other low minimum by pushing the atoms around this pair, leaving aside any in which it goes back. The relaxation kept any symmetry that the pair has, which may be all that stops its atoms from going back."]}, "run_times": {"this_property": ["The learned potential PET-OMat, relaxations of a supercell with an antisite pair (128 atoms, 1 defect position): 1.8 min on 16 vCPUs (AMD EPYC).", "r²SCAN+rVV10 relaxation in a fixed cell, 2 runs (128 atoms, 2×2×2 k-mesh): 83 s (4 steps) and 2.6 min (5 steps) on 16 vCPUs (AMD EPYC).", "r²SCAN+rVV10 single point, 3 runs (128 atoms): from 59 s (18 k-points) to 2.2 min (2×2×2 k-mesh, spin-polarised) on 16 vCPUs (AMD EPYC), summing to 4.6 min.", "r²SCAN+rVV10 single point, 2 runs (4 atoms): 1 s (256 k-points) and 2 s (576 k-points) on 4 vCPUs (AMD EPYC).", "Together these used 2.8 vCPU-hours.", "Its runs, timed or not, include those on the perfect crystal."]}}